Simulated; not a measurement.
{"formula": "Hf3Zr2Si4", "space_group": "P2_1/c", "property": "Bader charges", "method": {"name": "r²SCAN, with Bader's analysis of the density", "program": "our DFT code", "known_error": "In our tests on over 100 crystals, our DFT code's and VASP's mean charges of an element differed by 0.01 e in the median, and by about 0.3 e at most, in perchlorates, where our DFT code's match a calculation with all the electrons."}, "notes": ["Sites are numbered by element in the order of the structure's list, and are given only where an element's atoms differ by 0.05 e or more.", "A Bader charge is not an oxidation state: in a salt it's usually smaller, and in an alloy it also counts how the atoms share the space.", "Our own script averages the atoms' charges, and gives any maximum of the density on a bond between two like atoms of a non-metal or metalloid to those atoms.", "Electrons between the atoms, as in an electride, count as an atom's unless the density has a maximum there.", "The values leave out spin–orbit coupling."], "structure": {"cell": {"a": 7.054, "b": 7.065, "c": 6.84, "beta": 108.41}, "sites": [["Hf", "2a", 0, 0, 0], ["Hf", "4e", 0.252, 0.1804, 0.7539], ["Zr", "4e", 0.3074, 0.6744, 0.9306], ["Si", "4e", 0.0134, 0.6243, 0.1284], ["Si", "4e", 0.4214, 0.0286, 0.1395]], "relaxed_in": "r²SCAN", "starting_structure": "a calculated one from the Alexandria database"}, "values": {"mean_charges_e": {"Hf": 1.24, "Zr": 1.4, "Si": -1.63}, "charges_of_unlike_sites_e": {"Hf1": 1.16, "Hf2": 1.28}, "mean_basin_volumes_Å3": {"Hf": 14.6, "Zr": 15.7, "Si": 21.6}}, "ground_state": {"method": "r²SCAN", "program": "our DFT code", "energy_above_hull_meV_per_atom": 0, "magnetic_order": "none"}, "run_times": {"this_property": ["Our DFT code, r²SCAN single point with Bader charges (18 atoms, 280 k-points): 33 s on 16 vCPUs (AMD EPYC)."]}}